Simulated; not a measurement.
{"property": "migration barrier of a dopant or an impurity", "host": "ZrN", "host_structure": "rock-salt", "guest": "Mo", "defect": "Mo on a site of Zr, paired with a vacancy of Zr", "definition": "The highest point of the lowest path that was found on which the guest can travel without end in at least one direction, counted from the defect's lowest form (a form is a relaxed local minimum). As for diffusion in equilibrium, the path needn't pass through that form, though a guest that starts there has to get out of it first. Only paths on which the vacancy stays within 4.6 Å of the guest's site count, so the path has any way that the vacancy needs round the guest as well as their exchange. At most one host atom may be on a site of another element, and it has to stay near the guest. It leaves out the energy to form the vacancy.", "method": "Plane-wave PAW DFT in our DFT code, on the host's r²SCAN lattice, with the supercell fixed and all atoms free. Forms were relaxed from many starts and joined by climbing-image elastic bands, in r²SCAN at 420 eV, in 128 sites with 2×2×2 k-points. In all it took 9 relaxations and 9 bands in r²SCAN. r²SCAN's barrier is from single points on the deciding structures, at 520 eV with 4×4×4 k-points. It has no spin polarisation. There is no zero-point, thermal, spin–orbit or added dispersion term.", "known_errors": "r²SCAN missed 10 measured activation energies of solutes in Cu and Al by 0.23 eV on average (at worst 0.56 too low). No other host was checked. The search can miss a lower form or path. A second one, with other random starts and twice the effort, moved 3 of 97 barriers by over 0.1 eV. VASP, on the same structures, came within 0.02 eV of 18 r²SCAN barriers of closed-shell defects in hosts with a gap, on average, and 0.11 at worst.", "doubts": ["Some of these results are doubtful; see the notes after them."], "migration_barrier_eV": {"r2SCAN": 3.93}, "r2SCAN_barrier_is_for_travel": "in all three dimensions", "highest_hop_in_which_the_guest_moves": {"top_over_the_lowest_form_eV": {"r2SCAN": 3.93}, "top_over_its_own_lower_end_in_r2SCAN_as_relaxed_eV": 3.67}, "directions": {"about": "These are r²SCAN's as relaxed, and those by extent count from form A. Directions and planes are in the conventional cell, and stand for their equivalents, which together may span more dimensions than one path does. All but the lowest had a lighter search, and so are upper bounds.", "r2SCAN_barriers_by_extent_of_travel_eV": {"in all three dimensions": 3.93}}, "path": {"about": "Structures and energies here are r²SCAN's as relaxed, before the final single points, and energies count from form A. A letter stands for all of a form's copies by symmetry, and a hop may be taken either way. Up to five of the lowest forms are listed, with those on the path. Other atoms than those named may lie well off their sites.", "forms": {"A": {"r2SCAN_energy_eV": 0.0, "is": "Mo on a site of Zr, with a site of Zr empty 4.6 Å from its own. Nearest to the guest are 6 N at 2.27 to 2.33 Å."}, "B": {"r2SCAN_energy_eV": 0.26, "is": "Mo on a site of Zr, with a site of Zr empty 3.2 Å from its own. Nearest to the guest are 6 N at 2.29 to 2.33 Å."}}, "hops": [{"hop": 1, "between": ["B", "B"], "largest_moves": "Mo by 3.2 Å", "r2SCAN_energies_along_it_eV": [0.26, 0.72, 1.97, 3.31, 3.93, 3.34, 2.02, 0.71, 0.27], "is_the_highest": true, "its_moments_or_occupations_change_on_the_way": true}, {"hop": 2, "between": ["B", "B"], "largest_moves": "Zr by 3.0 Å", "r2SCAN_energies_along_it_eV": [0.26, 0.75, 2.24, 3.52, 3.68, 3.55, 2.18, 0.76, 0.29]}], "a_sequence_of_hops_that_repeats": [1, 2], "at_the_highest_saddle": "Nearest to the guest are 2 N at 1.95 Å and 2 N at 2.31 to 2.32 Å.", "r2SCAN_top_of_the_lowest_path_found_that_passes_through_A_as_relaxed_eV": 4.55}, "r2SCAN_as_relaxed_by_sites_in_the_supercell_eV": {"128": 3.93}, "structures": {"about": "The cells are the host's r²SCAN ones. The atoms are those within 4.5 Å of the guest, in Å from it, as r²SCAN relaxed them. The saddle needn't lie beside the lowest form.", "space_group": "Fm-3m (225)", "conventional_cell_ang": [[4.586, 0.0, 0.0], [0.0, 4.586, 0.0], [0.0, 0.0, 4.586]], "supercell_ang": [[0.0, 9.172, 9.172], [9.172, 0.0, 9.172], [9.172, 9.172, 0.0]], "lowest_form": ["Mo 0.00 0.00 0.00", "N 0.02 0.02 -2.27", "N 0.02 0.01 2.30", "N -2.30 0.01 0.14", "N 0.02 -2.30 0.14", "N 0.02 2.32 0.14", "N 2.32 0.01 0.14", "Zr -2.23 0.02 -2.13", "Zr 0.02 -2.23 -2.13", "Zr 0.02 2.27 -2.14", "Zr 2.27 0.01 -2.14", "Zr -2.24 -2.25 0.12", "Zr -2.24 2.28 0.12", "Zr 2.28 -2.25 0.12", "Zr 2.28 2.27 0.12", "Zr -2.20 0.01 2.44", "Zr 0.02 -2.20 2.44", "Zr 0.02 2.23 2.44", "Zr 2.23 0.01 2.44", "N -2.27 -2.28 -2.16", "N -2.27 2.30 -2.16", "N 2.31 -2.28 -2.16", "N 2.31 2.30 -2.17", "N -2.27 -2.27 2.41", "N -2.27 2.30 2.41", "N 2.30 -2.27 2.41", "N 2.30 2.30 2.41"], "highest_saddle": ["Mo 0.00 0.00 0.00", "N 1.34 -1.35 -0.42", "N -1.35 1.34 -0.42", "N 1.08 1.08 1.74", "N -1.08 -1.08 1.74", "Zr -1.22 1.22 1.96", "Zr 1.22 -1.22 1.96", "Zr 1.11 -1.12 -2.66", "Zr -1.12 1.11 -2.66", "N 1.15 1.15 -2.76", "N -1.16 -1.16 -2.76", "Zr 3.49 -1.12 -0.42", "Zr -1.12 3.49 -0.42", "Zr 1.11 -3.50 -0.42", "Zr -3.50 1.11 -0.42", "N 3.53 1.14 -0.42", "N 1.14 3.53 -0.42", "N -1.14 -3.54 -0.43", "N -3.54 -1.14 -0.43", "Zr 3.40 1.14 1.82", "Zr 1.14 3.40 1.82", "Zr -3.41 -1.15 1.82", "Zr -1.15 -3.41 1.82", "N -1.16 3.47 1.88", "N 3.47 -1.16 1.88", "N -3.47 1.16 1.88", "N 1.16 -3.47 1.88", "Zr -1.14 -1.14 4.15", "Zr 1.14 1.14 4.15", "Zr 3.39 1.13 -2.66", "Zr 1.13 3.39 -2.66", "Zr -3.40 -1.14 -2.66", "Zr -1.14 -3.40 -2.66"]}, "notes_on_the_results": {"doubts": ["The lowest form has the vacancy as far from the guest as the definition allows, so they may repel, and be kept together only by the definition. r²SCAN's barrier counts from a separation of 4.6 Å, and leaves out any work to bring the vacancy there."]}, "warnings_in_any_run_including_those_set_aside": {"cutoff_below_recommended": "The cutoff of 420 eV is below the recommended 500 eV.", "neb_end_point": "The last end point has a residual force of 0.146 eV/Å, so the barrier from this end point is underestimated.", "neb_electronic_states": "The barrier may be based on energies from two different electronic states.", "changed_orbitals": "An atom's p, d or f electrons moved to other orbitals or atoms between two SCF runs."}, "run_times": ["a stretch of the search, which is many r²SCAN relaxations and elastic bands, in our DFT code, 2 runs (127 atoms): 1,307 to 6,677 s each on 16 vCPUs (AMD EPYC).", "r²SCAN single point, at the higher cutoff and on the finer mesh, in our DFT code, 4 runs (127 atoms): 369 to 515 s each on 16 vCPUs (AMD EPYC)."]}